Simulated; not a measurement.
{"step": "SiBrI3* → SiBrI2* + I*", "face": "tetragonal WSi₂(112)", "about": "Part of a network of reactions for the thermal atomic layer deposition of WSi2 on itself. The slab was cut from the crystal at rev-vdW-DF2's lattice (a = 3.226, c = 7.858 Å), and is 8.4 Å thick, with its lowest 57% of atoms held and Si outermost. In rev-vdW-DF2 it had the lowest surface energy of 19 endings of 9 low-index faces that aren't polar, each in its smallest cell, at chemical potentials midway between those of the film's equilibria with its two neighbouring solids. In rev-vdW-DF2's tests of this slab with Cl, CO and an adatom, a finer k-mesh than the energies' moved an energy of adsorption by up to 0.005 eV (0.3%), a wider cell (where the site was the same) by 0.04 eV (2.4%), and more held layers by 0.09 eV (5.5%), where the percentages are of those energies' mean size. Its outer atoms shift off their symmetric places, in patterns that lie within 0.02 eV a cell of one another. The film is taken to be this form of the crystal, though it may grow in another, or be amorphous.", "method": "Plane-wave PAW DFT in our DFT code. rev-vdW-DF2 made the structures and vibrations, from starts that learned potentials proposed, and r²SCAN+rVV10, optB88-vdW and RPBE are single points on those structures. optB88-vdW is close kin to rev-vdW-DF2, so their agreement shows little, and RPBE has no dispersion, so it binds large fragments too weakly. A star marks what is adsorbed. Each fragment is alone in its cell on a clean face, where a film that grows is crowded and rough. Energies are electronic, with no zero-point energy unless they say so. The slab is W24Si60, with its lowest 48 atoms held, in a cell of 1.24 nm² by 27.5 Å, with a dipole correction. Its k-mesh is 2×2 shifted for structures and 3×3 for energies, which are extrapolated from a Gaussian smearing of 0.2 eV. Each energy had a search for lower electronic states. rev-vdW-DF2's also tested for a magnet, and the other methods have spin only where it found one. Wavenumbers are with the slab held still, so by the reduced mass the stretch of a bond to one of its atoms is too low, by up to about half where that atom is much the lighter. Reactants and products are each at their lowest found, and apart, from runs that aren't among those timed here. For a metal complex that any cycle doses, a whole silane, H2, O2, O3 and N2O, that is only among the forms in which it lands from the gas. Free molecules and solids were relaxed in rev-vdW-DF2 too, in cells and meshes of their own, and each method has one cutoff for them and the slab. Atoms count as bonded within 1.22 times the sum of their covalent radii plus 0.1 Å, and hollows of different stacking aren't told apart.", "search": "The learned potential PET-MAD began 18 scans and 40 guesses with the bonds half made, and refined the lowest, which it also tried at 24 other places. Another learned potential climbed from 32 copies of the lowest tops. DFT tried 2 of the lowest paths, and a lower one may exist. Moves between sites and conformers are taken to be faster than the step. One calculator jumped between all these structures, which is the likely cause of any warning on its trajectory's energy.", "known_errors": ["Against 15 barriers of small molecules on Ru, Rh, Ir and NiAl, derived from measurements (three are those of functionals that match molecular beams, one of them RPBE), the mean absolute error was 0.41 eV (46% of the mean size) in rev-vdW-DF2, 0.50 (55%) in r²SCAN+rVV10, 0.35 (39%) in optB88-vdW and 0.16 (18%) in RPBE. On average rev-vdW-DF2 put the 7 from the gas 0.56 eV (77%) too low, the 5 splittings on the surface 0.29 eV (31%) too low and the 3 recombinations 0.28 eV (22%) too high. In rev-vdW-DF2, 29 differences between them of over 0.2 eV (0.87 on average) were 58% off, and 86% had the right sign. So rev-vdW-DF2 missed our pass mark (0.2 eV and 25%, with differences under 50% off and 85% right in sign). RPBE met it. Trends between faces are barely tested. No measured case had a halogen, a precursor or a large ligand, or was on Mo or a silicide.", "A random 162 steps were searched again on PET-MAD alone, about three times as hard and from another seed. In rev-vdW-DF2 its top was over 0.1 eV lower (about 14% of a typical barrier) in 24, and that much higher in 11. Only 10 of the lower ones were converged saddles that lead to the products, and those were at most 0.5 eV lower.", "As a test of the program alone, VASP made r²SCAN+rVV10 single points on the same structures for 1099 steps of smaller fragments without spin. Its barriers differed from our DFT code's by a mean 0.004 eV (0.6% of their mean size), and by at most 0.03."], "outcome": "The top is a saddle that was converged on DFT's forces, with a negative curvature along its mode. DFT relaxations from its two sides gave the structures before and after it. Those could stop at 0.05 eV/Å, so either may be a shelf and no true minimum.", "top_above_the_reactants_eV": {"rev-vdW-DF2": 0.04, "r²SCAN+rVV10": 0.0, "optB88-vdW": 0.05, "RPBE": 0.03, "range": "0.05 eV, of values near zero (0.05 eV without RPBE)"}, "top_above_the_free_molecule_eV": {"rev-vdW-DF2": -2.1, "r²SCAN+rVV10": -2.1, "optB88-vdW": -2.17, "RPBE": -0.78, "range": "1.39 eV, 78% of their mean size (0.07 eV without RPBE)", "signs": "agree"}, "rates": {"about": "By transition-state theory, at kT/h over the highest in free energy of the top and the two sides, with no tunnelling, diffusion or count of equivalent paths. Where two fragments meet, a constant is per site, and is to be multiplied by both coverages. The adsorbate's atoms vibrate harmonically on a rigid slab, with imaginary modes and those under 50 cm⁻¹ raised to that, which understates the entropy of what is loosely bound.", "°C": [200, 300, 400], "forward": {"rev-vdW-DF2_zero_point_change_to_the_top_eV": 0.0, "rev-vdW-DF2_prefactor_over_the_top_at_300_°C_per_s": "7.9e+11", "log10_rate_constant_per_s": {"rev-vdW-DF2": [11.5, 11.5, 11.6], "r²SCAN+rVV10": [11.9, 11.9, 11.9], "optB88-vdW": [11.3, 11.4, 11.5], "RPBE": [11.6, 11.6, 11.7], "range": [0.6, 0.5, 0.4], "range_without_RPBE": [0.6, 0.5, 0.4]}}, "backward": {"rev-vdW-DF2_zero_point_change_to_the_top_eV": -0.01, "rev-vdW-DF2_prefactor_over_the_top_at_300_°C_per_s": "3.6e+12", "log10_rate_constant_per_s": {"rev-vdW-DF2": [7.9, 8.7, 9.3], "r²SCAN+rVV10": [6.4, 7.5, 8.3], "optB88-vdW": [9.0, 9.6, 10.1], "RPBE": [8.8, 9.5, 9.9], "range": [2.6, 2.1, 1.8], "range_without_RPBE": [2.6, 2.1, 1.8]}}, "from_the_gas": {"about": "Of an ideal gas that is trapped at every collision, and then either leaves or takes this step, on 15 sites a nm².", "collisions_per_site_and_s_at_10_Pa": [3700.0, 3300.0, 3100.0], "log10_chance_per_collision": {"rev-vdW-DF2": [0.0, 0.0, 0.0], "r²SCAN+rVV10": [0.0, 0.0, 0.0], "optB88-vdW": [0.0, 0.0, 0.0], "RPBE": [0.0, 0.0, -0.1], "range": [0.0, 0.0, 0.1], "range_without_RPBE": [0.0, 0.0, 0.0]}}}, "in_rev-vdW-DF2": {"apart": {"SiBrI3*": "I to 1 Si (×3)", "SiBrI2*": "Si to 1 Si and 1 W; I to 1 Si (×2)", "I*": "I to 1 Si"}, "along_the_path": {"before": {"eV_against_the_top_on_the_structures_mesh": -0.03, "parting_Si2–I5_Å": 3.12, "bonded": "I to 1 Si (×3)"}, "top": {"eV_against_the_top_on_the_structures_mesh": 0.0, "parting_Si2–I5_Å": 3.96, "bonded": "Si to 1 Si; I to 1 Si (×3)"}, "after": {"eV_against_the_top_on_the_structures_mesh": -0.02, "parting_Si2–I5_Å": 4.36, "bonded": "Si to 1 Si; I to 1 Si (×3)"}}, "at_the_top": {"bonds_to_the_slab_Å": {"Si2–Si(s)": [2.67], "I3–Si(s)": [2.69], "I4–Si(s)": [2.77], "I5–Si(s)": [2.52]}, "own_bonds_Å": {"Br1–Si2": 2.3, "Si2–I3": 2.69, "Si2–I4": 2.71}, "bader_charge_e": -0.73, "bader_charges_e": {"Br1": -0.6, "Si2": 0.95, "I3": -0.31, "I4": -0.32, "I5": -0.45}, "work_function_eV": {"clean": 4.63, "with_it": 4.76}, "largest_move_of_a_slab_atom_Å": 0.14, "wavenumbers_cm-1": "13i 26 28 31 36 54 57 71 74 87 99 131 223 226 353", "structure_Å": "Br1 0.00 0.00 4.18; Si2 1.06 0.59 2.23; I3 0.91 3.24 2.66; I4 3.68 0.17 2.76; I5 1.02 -3.36 2.60; Si(s) 1.44 0.84 -0.40; Si(s) 0.89 3.28 -0.03; Si(s) 4.02 0.10 0.00; Si(s) 1.00 -3.21 0.08"}}, "notes": ["SiBrI3* is taken as it lands from the gas, with no full bond from its Si to the slab. A form with one may be much lower, and may be the one in which it lands on another face."], "run_times": ["a search for a fragment's poses with the learned potential PET-MAD (89 atoms): 768 s on 16 vCPUs (Intel Xeon).", "a search for a step's saddles with the learned potential PET-MAD (89 atoms): 1,501 s on 16 vCPUs (AMD EPYC).", "rev-vdW-DF2 search for a saddle and its ends in our DFT code, with the learned potential PET-MAD choosing the steps (89 atoms): 1,053 s on 16 vCPUs (Intel Xeon).", "rev-vdW-DF2 relaxation of a slab in our DFT code (84 atoms): 26 s on 16 vCPUs (AMD EPYC).", "rev-vdW-DF2 single point on a slab in our DFT code, with a search for lower electronic states, 3 runs (84 to 89 atoms): 15 to 298 s each on 16 vCPUs (AMD EPYC).", "r²SCAN+rVV10 single point on a slab in our DFT code, with a search for lower electronic states, 2 runs (84 to 89 atoms): 90 to 139 s each on 16 vCPUs (AMD EPYC).", "optB88-vdW single point on a slab in our DFT code, with a search for lower electronic states, 2 runs (84 to 89 atoms): 30 to 36 s each on 16 vCPUs (AMD EPYC).", "RPBE single point on a slab in our DFT code, with a search for lower electronic states, 2 runs (84 to 89 atoms): 39 to 45 s each on 16 vCPUs (Intel Xeon).", "searches for saddles and their ends with a learned potential, and not DFT (89 atoms): 45 s on one shared H100.", "rev-vdW-DF2 force constants of an adsorbate by finite differences in our DFT code (89 atoms): 367 s on 16 vCPUs (AMD EPYC)."]}